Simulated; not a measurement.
{"formula": "Sc2Ir3Si", "space_group": "R-3m", "property": "electric field gradients and quadrupole couplings", "method": {"name": "r²SCAN", "program": "dft", "known_error": "These runs use's own PAW data, which differ from the ground state's."}, "notes": ["The gradients are for atoms at rest. Vzz is the tensor's principal value of largest size. A coupling is the size of eQVzz/h, for the isotope's tabulated quadrupole moment Q (Stone, IAEA, INDC(NDS)-0833, 2021).", "Spin–orbit coupling is left out, which can move the gradients at and beside Ir. In our tests it moved some heavy elements' by next to nothing, and Bi's in Bi₂Se₃ by over half."], "caution": "Some of these results are doubtful; see the notes after them.", "values": {"sites": {"Sc": {"Vzz_1e21_V_per_m2": 0.27, "asymmetry": 0.0, "isotope": "45Sc", "quadrupole_coupling_size_MHz": 1.45, "highest_NQR_line_MHz": 0.312}, "Ir": {"Vzz_1e21_V_per_m2": 25.8, "asymmetry": 0.99, "isotope": "191Ir", "quadrupole_coupling_size_MHz": 510, "highest_NQR_line_MHz": 294}, "Si": {"Vzz_1e21_V_per_m2": -3.25, "asymmetry": 0.0}}}, "structure": {"cell": {"a": 5.395, "c": 11.361}, "sites": [["Sc", "6c", 0, 0, 0.3732], ["Ir", "9d", 0.5, 0, 0.5], ["Si", "3a", 0, 0, 0]], "relaxed_in": "r²SCAN", "starting_structure": "a calculated one from the Alexandria database"}, "ground_state": {"method": "r²SCAN", "program": "dft", "energy_above_hull_meV_per_atom": 29, "magnetic_order": "none"}, "notes_on_the_results": {"notes": ["By Löwdin's projections in the DFT code, Ir's d orbitals hold 8.09 electrons, and dxy + dx²−y² − (dxz + dyz)/2 − dz² is −0.13, with z along the axis of Vzz. These counts move charge from anions to cations, so they compare only between sites with like neighbours, and to about 0.03 electron. A positive imbalance makes Vzz more positive, but uneven p orbitals, which aren't counted, often outweigh it.", "The gradient at Ir is less sure than the known error says.", "At Sc and Si, a coarser mesh of k-points may change the gradient by up to a quarter, or by 0.04 × 10²¹ V/m² where it is small.", "Where the asymmetry is near 1, Vzz's sign and axis say little.", "The remaining notes are on the crystal's structure and ground state.", "Another structure of this formula, one built by analogy with a form of Sc₂Co₃Si, in space group P6_3/mmc, lies 11 meV per atom below the crystal."]}, "run_times": {"this_property": ["r²SCAN single point with electric field gradients (6 atoms, 17×17×17 k-mesh): 82 s on 4 vCPUs (Intel Xeon).", "r²SCAN single point with electric field gradients on a coarser k-mesh as a check (6 atoms, 13×13×13 k-mesh): 19 s on 4 vCPUs (Intel Xeon).", "r²SCAN single point (6 atoms, 10×10×10 k-mesh): 18 s on 4 vCPUs (Intel Xeon).", "Together these used 7.9 vCPU-minutes."]}}